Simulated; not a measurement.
{"formula": "Ac2HgPuO8", "space_group": "P2/m", "property": "refractive index and optical absorption", "method": {"name": "r²SCAN by independent particles, moved to HSE06's gap, without excitons, local fields, phonons or spin–orbit coupling", "program": "dft", "known_error": "We have no test on magnets, and in our tests on 54 other crystals with direct gaps over 1.2 eV, it missed the refractive index measured below the gap by 3% on average."}, "notes": ["Spin–orbit coupling, which is left out, splits a partly filled f shell, and may change the gap and this spectrum markedly.", "The onsets share the error of HSE06's gap. In our three tests on gaps that end in an empty f level, HSE06 without spin–orbit coupling lay 0 to 1.1 eV above the measured optical gap.", "The remaining notes are on the crystal's structure and ground state.", "A partly filled 5f shell has several states in r²SCAN, and a calculation can end in one that is up to 0.1 eV per atom above the lowest, with another gap and another ranking of the magnetic orders.", "r²SCAN puts the filled 5f levels of plutonium too high and the empty ones too low, so the real gap may be much wider than r²SCAN's, as it was by 1.5 to 2 eV in our tests of three dioxides.", "r²SCAN can choose the wrong magnetic order, or give one to a crystal that really has none."], "caution": "Some of these results are doubtful; see the notes after them.", "values": {"refractive_index_at_long_wavelengths": 2.35, "electronic_permittivity": 5.53, "refractive_index_at_589_nm": 2.64, "refractive_index_at_589_nm_by_polarisation": {"along c": 2.45, "along b": 2.55, "perpendicular to the bc plane": 2.9}, "birefringence_at_long_wavelengths": 0.196, "birefringence_at_589_nm": 0.45, "abbe_number": null, "onset_of_direct_absorption_at_1_per_μm_eV": 1.84, "onset_above_band_gap_eV": 0.08, "onset_of_direct_absorption_at_10_per_μm_eV": 2.28, "direct_absorption_at_589_nm_per_μm": 7.7, "efficiency_of_an_ideal_solar_cell_0.5_μm_thick_by_direct_absorption_percent": 25.5}, "structure": {"cell": {"a": 4.436, "b": 8.219, "c": 5.46, "beta": 97.47}, "sites": [["Hg", "1a", 0, 0, 0], ["Ac", "2l", 0.5, 0.2496, 0.5], ["Pu", "1b", 0, 0.5, 0], ["O", "2m", 0.3286, 0, 0.2805], ["O", "2n", 0.397, 0.5, 0.2131], ["O", "4o", 0.0745, 0.3221, 0.773]], "relaxed_in": "r²SCAN", "starting_structure": "a calculated one from the Alexandria database"}, "ground_state": {"method": "r²SCAN", "program": "dft", "energy_above_hull_meV_per_atom": 92, "magnetic_order": "antiferromagnetic"}, "notes_on_the_results": {"notes": ["Every transition is moved up by 1.40 eV, which makes the least direct gap 1.76 eV, as in HSE06. That is also its band gap.", "The transition across r²SCAN's least direct gap is forbidden or nearly so: its Kane energy 2|p|²/m is under 0.01 eV. No transition at that point up to 3.0 eV higher has a mean Kane energy of 1 eV.", "The polarisations' onsets lie close together: their spread, from where one reaches 1 per μm to where all do, is 0.04 eV.", "Up to 9 eV, the mean ε₂, smoothed by 0.1 eV, has 5 peaks, of which the lowest in energy and the most prominent are 2.7 at 2.4 eV, 4.4 at 3.7 eV, 3.0 at 5.7 eV and 5.3 at 7.1 eV.", "Light of 589 nm lies above the direct gap, so the index there is the real part of a complex one, which we haven't tested and which can change fast with the wavelength. The mean index doesn't rise from 656 nm to 486, where it is 2.89 and 2.26, so it has no Abbe number.", "Sunlight (AM1.5G) offers 20.6 mA/cm² above the band gap of 1.76 eV, of which a film 500 nm thick on a mirror, with no reflection at its front, absorbs 18.9. With only the radiative loss of a perfect absorber with that gap, a film's efficiency would be 25.5%. That is as uncertain as the absorption near the edge.", "The shift exceeds the gap that it corrects, so the strength of the absorption near the edge is uncertain. Where that absorption is strong, the index is uncertain too, even at long wavelengths. In a magnet one shift for all transitions is crude, and those within an ion's own shell, which colour many such crystals, are missing. With Pu, spin–orbit coupling could lower the edge by anything from almost nothing to about 1.2 eV, and no value from this spectrum is corrected for that. If p, d or f levels of Hg and Pu form a band edge, spin–orbit coupling mixes them, which can brighten a weak or forbidden transition, though not one that parity forbids. r²SCAN misplaces the f levels of Pu, so the transitions from or to them are unreliable.", "HSE06 loses the moments that r²SCAN has, so its gap is that of a state without any.", "The remaining notes are on the crystal's structure and ground state.", "The ground state's moments on plutonium are the spins alone, without the orbital moments that spin–orbit coupling brings. The real moments on plutonium, and their order, may be quite different, or they may vanish."]}, "run_times": {"this_property": ["HSE06 single point with band energies (24 atoms, 12 k-points, bands at 2 k-points, spin-polarised): 4.6 min on 32 vCPUs (Intel Xeon).", "PBEsol+U single point (24 atoms, 8 k-points, spin-polarised): 32 s on 4 vCPUs (Intel Xeon).", "HSE06 single point (24 atoms, 12 k-points, spin-polarised): 4.5 min on 32 vCPUs (Intel Xeon).", "r²SCAN single point with independent-particle optics, 2 runs (24 atoms, 90 k-points, spin-polarised): 58 s (1 k-point for the optics, 101 empty bands) and 57 min (153 empty bands, k·p interpolation between the k-points) on 16 vCPUs (Intel Xeon).", "Together these used 20 vCPU-hours."]}}